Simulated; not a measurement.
{"formula": "Mo3Ga", "space_group": "Pm-3n", "property": "relaxed structure and ground state", "method": {"name": "r²SCAN", "program": "ABINIT 10.8.3", "in_general": "The crystal is relaxed with density functional theory in ABINIT, a plane-wave PAW code, using r²SCAN, a meta-GGA functional, with spin. DFT starts from a learned potential's guess (PET-MAD or PET-OMat) where that lies near the starting structure, and from the starting structure too where the guess goes far. A few collinear magnetic orders are tried wherever a moment survives, and the relaxation keeps the starting symmetry unless such an order lowers it. All this is at 0 K, for perfectly ordered crystals, without zero-point energy, spin–orbit coupling, a Hubbard U or long-range dispersion forces. ABINIT's PAW files are the JTH set, which was made with PBE."}, "values": {"volume_Å3_per_atom": 15.14, "density_g_per_cm3": 9.81, "formation_energy_eV_per_atom": -0.189, "band_gap_eV": 0.0, "magnetic_order": "none"}, "structure": {"cell": {"a": 4.947}, "sites": [["Mo", "6c", 0.25, 0, 0.5], ["Ga", "2a", 0, 0, 0]], "relaxed_in": "r²SCAN", "starting_structure": "a measured one from the Crystallography Open Database", "before_relaxation": {"space_group": "Pm-3n", "cell": {"a": 4.945}, "sites": [["Mo", "6c", 0.25, 0, 0.5], ["Ga", "2a", 0, 0, 0]]}}, "measured": ["Measured at 300 K: a = 4.945 Å (Routledge et al., Chemistry of Materials, 2021; COD 4003990). The relaxed volume is 0.1% larger."], "notes_on_the_results": {"notes": ["Relaxed Mo₃Ga: space group Pm-3n, 8 atoms in the primitive cell, 15.14 Å³ per atom, 9.81 g/cm³", "Neighbours: Mo has 10 Mo (2 at 2.47 and 8 at 3.03 Å) and 4 Ga at 2.77 Å. Ga has 12 Mo at 2.77 Å [icosahedron].", "Formation energy: −0.189 eV per atom, from bcc Mo (space group Im-3m) and α-Ga (space group Cmce).", "Magnetism: no moments. No lower state came from starting with parallel spins.", "Band gap (r²SCAN): none, so it is a metal. The density of states at the Fermi level, averaged over about 0.1 eV, is 0.45 per eV per atom."]}, "run_times": {"this_calculation": ["ABINIT, r²SCAN single point, 4 runs (8 atoms): from 56 s (256 k-points, light settings) to 2.0 min (256 k-points, spin-polarised, light settings) on 16 vCPUs (AMD EPYC), summing to 6.2 min.", "The learned potential PET-OMat, finite-difference Hessian to precondition DFT's relaxation (8 atoms): 8 s on 4 vCPUs (Intel Xeon).", "ABINIT, r²SCAN relaxation (8 atoms, 256 k-points, 2 steps): 2.2 min on 16 vCPUs (AMD EPYC).", "ABINIT, r²SCAN single point with band energies (8 atoms, 500 k-points, bands at 44 k-points): 1.8 min on 16 vCPUs (AMD EPYC).", "Together these used 2.7 vCPU-hours."]}}